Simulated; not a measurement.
{"formula": "BaSeO3", "space_group": "R3c", "property": "relaxed structure and formation energy", "method": {"name": "r²SCAN", "program": "dft", "known_error": "On oxides and halides in our tests, it missed measured formation enthalpies by 0.07 eV per atom and volumes by 1% on average. Its competing phases and elements may have used any of our builds. Put on one zero, their energies agreed within 0.13 meV per atom in nine of ten, but about one magnetic run in fifty ended in another state."}, "notes": ["A learned potential took the relaxation's first steps, and DFT finished it. No distortion of lower symmetry was looked for, except any that an order of spins or orbitals brings, so the crystal may be unstable against one.", "The hull is built from a list of measured and predicted phases of these elements, in the same method. Most of those were relaxed by a learned potential and then loosely by DFT, which in a few left the potential's cell as it was.", "The formation energy is relative to bcc Ba, trigonal Se and O₂ molecules.", "The gap in r²SCAN is typically 20 to 30% too narrow, by our tests."], "caution": "Some of these results are doubtful; see the notes after them.", "values": {"formation_energy_eV_per_atom": -1.986, "energy_above_hull_meV_per_atom": 80, "cohesive_energy_eV_per_atom": 4.6, "band_gap_eV": 4.02, "gap_is_direct": true, "least_direct_gap_eV": 4.02, "density_g_per_cm3": 5.37, "volume_Å3_per_atom": 16.36, "magnetic_order": "none", "dimensions_of_bonding": 3, "is_polar": true, "nearest_neighbours_Å": {"Se–O": 1.72, "Ba–O": 2.74}, "neighbours": {"Ba": "9 O (3 at 2.74, 3 at 3.02 and 3 at 3.14 Å) [3 more O at 3.58 Å]", "Se": "3 O at 1.72 Å [SeO₃ trigonal pyramid]", "O": "1 Se at 1.72 Å and 3 Ba (1 at 2.74, 1 at 3.02 and 1 at 3.14 Å)"}, "lowest_mixture_of_other_formulas": [{"formula": "BaSeO4", "space_group": "Pnma", "share_of_atoms": 0.9, "formation_energy_eV_per_atom": -1.875, "structure_is_from": "the Materials Project"}, {"formula": "BaSe", "space_group": "Fm-3m", "share_of_atoms": 0.1, "formation_energy_eV_per_atom": -2.389, "structure_is_from": "the Materials Project"}], "energy_above_that_mixture_meV_per_atom": -60}, "measured": ["Measured on BaSeO3 (P21/m): formation enthalpy -249.31 kcal/mol, or -2.1622 eV/atom (298 K, reaction calorimetry).", "Measured on BaSeO3 (P21/m): formation enthalpy -1041 kJ/mol.", "Measured on BaSeO3 (P21/m): formation enthalpy -1040.6 kJ/mol (single crystal, 298 K)."], "structure": {"cell": {"a": 6.25, "c": 14.504}, "sites": [["Ba", "6a", 0, 0, 0], ["Se", "6a", 0, 0, 0.2556], ["O", "18b", 0.0636, 0.4634, 0.4769]], "relaxed_in": "r²SCAN", "before_relaxation": {"source": "a calculated one from the Alexandria database", "space_group": "R3c", "cell": {"a": 5.979, "c": 18.086}, "sites": [["Ba", "6a", 0, 0, 0], ["Se", "6a", 0, 0, 0.2356], ["O", "18b", 0.0395, 0.4577, 0.4443]]}}, "notes_on_the_results": {"notes": ["The crystal's relaxation moved far from the starting structure.", "Through its 9 O, Ba shares a face with 1 Se, edges with 6 Ba, and corners with 6 Ba and 6 Se. Through its 3 O, Se shares a face with 1 Ba, and corners with 6 Ba.", "The crystal lies 80 meV per atom above another structure of this formula, one from the Materials Project in space group P2_1/m. That structure has a formation energy of −2.066 eV per atom and 17.5 Å³ per atom, and is listed with 10 atoms in its primitive cell. On its own mesh of k-points, that structure's gap is 4.4 eV in r²SCAN. The Materials Project or the COD lists a sample in that space group.", "No moments survive from a start with parallel spins.", "The band gap is direct, at Γ."]}, "run_times": {"relaxation_and_ground_state": ["The learned potential PET-MAD, first guess at the structure, which DFT may not use (10 atoms): 13 s on 4 vCPUs (Intel Xeon).", "r²SCAN single point, 2 runs (10 atoms): 11 s (6×6×6 k-mesh) and 21 s (4×4×4 k-mesh, spin-polarised) on 4 vCPUs (Intel Xeon).", "r²SCAN relaxation, 2 runs (10 atoms, 4×4×4 k-mesh): 8 s (2 steps) and 33 s (13 steps) on 4 vCPUs (Intel Xeon).", "r²SCAN single point with band energies, 2 runs (10 atoms, 4×4×4 k-mesh): 10 s (bands at 3 k-points) and 16 s (bands at 60 k-points) on 4 vCPUs (Intel Xeon).", "Together these used 7.5 vCPU-minutes."]}}